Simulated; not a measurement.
{"formula": "Ga7AlSb8", "space_group": "F-43m", "property": "lattice thermal conductivity", "of": {"temperature_K": 300}, "method": {"name": "the phonons' Boltzmann equation with three-phonon, four-phonon and isotope scattering, and wave-like tunnelling between branches, on forces from r²SCAN+rVV10", "program": "The DFT code, phono3py 4.13 and FourPhonon 1.3, with our own scripts for the force constants", "known_error": "In our test of r²SCAN near 300 K on 44 crystals that are bonded in three dimensions, it lay typically 13% above single crystals' measured values and 50% above polycrystals', and one in ten was off by a factor of 2."}, "notes": ["The conductivity is the ordered model's. Scattering by disorder is left out, so the disordered alloy's may be several times lower, above all where it mixes unlike masses.", "The conductivity is a mean over directions, for the perfect lattice as it is at 0 K, whether or not that survives to this temperature.", "The force constants were fitted to the forces in 54 randomly displaced supercells, with Born charges found by perturbation theory with r²SCAN.", "The strongest bonds set the cubic forces' share, which says little of a loosely held atom.", "The carriers' medians are weighted by the heat that each mode carries, and that of the free path needn't be the product of the other two. These medians follow whichever modes still carry the heat, so more scattering can raise them.", "Branches are counted from the lowest at each wavevector.", "The phonons' mesh has 343 wavevectors, and a listed mode's share of the heat is that of all its equivalent wavevectors together. The modes nearest Γ also stand for the longer waves that the mesh misses, so their shares, and those of the lowest frequencies, depend on the mesh. The four-phonon rates are sampled at random, so the lifetime and share of a mode that is scattered mostly that way can be far off.", "Tunnelling between branches is in the conductivity, and is left out of the shares of the heat and of the medians. Tunnelling isn't calculated again for any figure in grains, with one isotope or without four-phonon scattering.", "The grains' walls are taken to scatter every phonon.", "This cell is nearly made up of copies of a smaller one, whose branches it folds together, so tunnelling's share isn't settled. In our test, on structures that a learned potential relaxed and with its forces, practically pure MgO, Si and AlN in cells of 16 to 64 atoms got 11 to 25% less conductivity than in their own cells, and up to 22% of it counted as tunnelling, against under 1%.", "Wavevectors q are in the reciprocal axes of the conventional cell.", "The values leave out spin–orbit coupling.", "The remaining notes are on the crystal's structure and ground state.", "Without spin–orbit coupling, a narrow gap in r²SCAN+rVV10 of a compound of Sb, Te, Hg or Tl can be too wide as well as too narrow.", "With spin–orbit coupling a gap in r²SCAN+rVV10 is usually too narrow, so it needn't be nearer the real one than the gap without."], "structure": {"cell": {"a": 12.222}, "sites": [["Ga", "4a", 0, 0, 0], ["Ga", "24g", 0.0002, 0.25, 0.25], ["Al", "4b", 0.5, 0.5, 0.5], ["Sb", "16e", 0.3746, 0.3746, 0.3746], ["Sb", "16e", 0.875, 0.875, 0.875]], "relaxed_in": "r²SCAN+rVV10", "starting_structure": "an ordered model of a disordered alloy, made by putting other elements into a structure from the Materials Project or the Crystallography Open Database and relaxing it with the learned potential PET-OMat"}, "values": {"conductivity_W_per_m_K": 35, "isotopically_pure_conductivity_W_per_m_K": 36, "conductivity_in_100_nm_grains_W_per_m_K": 8.5, "lattice_thermal_diffusivity_mm2_per_s": 26, "isochoric_heat_capacity_MJ_per_m3_K": 1.37, "heat_carriers": {"median_free_path_nm": 660, "median_speed_km_per_s": 2.3, "median_lifetime_ps": 390, "percent_of_heat_capacity_that_carries_half_the_heat": 0.81}, "frequency_below_which_heat_is_carried_cm-1": {"50%": 32, "90%": 69}, "percent_of_heat_by_frequency_cm-1": {"0 to 20": 6, "20 to 30": 10, "30 to 40": 42, "40 to 50": 18, "50 to 60": 8, "60 to 70": 5, "70 to 80": 3, "80 to 90": 1, "90 to 100": 1, "over 100": 4}, "percent_of_heat_by_branch": {"1": 21, "2": 26, "3": 26, "4": 6, "5": 1, "6": 1, "7 to 48": 18}, "modes_that_carry_the_most_heat": [{"branch": 3, "at": "q = (1/7, 1/7, 1/7)", "equivalent_wavevectors": 8, "frequency_cm-1": 31, "speed_km_per_s": 4.5, "lifetime_ps": 680, "percent_of_heat": 14.8}, {"branch": 3, "at": "q = (2/7, 0, 0)", "equivalent_wavevectors": 6, "frequency_cm-1": 32, "speed_km_per_s": 4.0, "lifetime_ps": 720, "percent_of_heat": 8.7}, {"branch": 2, "at": "q = (3/7, 1/7, 1/7)", "equivalent_wavevectors": 24, "frequency_cm-1": 31, "speed_km_per_s": 2.4, "lifetime_ps": 500, "percent_of_heat": 6.8}, {"branch": 1, "at": "q = (3/7, 1/7, 1/7)", "equivalent_wavevectors": 24, "frequency_cm-1": 30, "speed_km_per_s": 2.0, "lifetime_ps": 500, "percent_of_heat": 4.5}, {"branch": 2, "at": "q = (2/7, 2/7, 0)", "equivalent_wavevectors": 12, "frequency_cm-1": 30, "speed_km_per_s": 2.6, "lifetime_ps": 400, "percent_of_heat": 3.4}, {"branch": 2, "at": "q = (3/7, 3/7, 1/7)", "equivalent_wavevectors": 24, "frequency_cm-1": 41, "speed_km_per_s": 2.5, "lifetime_ps": 250, "percent_of_heat": 3.3}, {"branch": 2, "at": "q = (1/7, 1/7, 1/7)", "equivalent_wavevectors": 8, "frequency_cm-1": 15, "speed_km_per_s": 2.1, "lifetime_ps": 670, "percent_of_heat": 3.2}, {"branch": 1, "at": "q = (1/7, 1/7, 1/7)", "equivalent_wavevectors": 8, "frequency_cm-1": 15, "speed_km_per_s": 2.1, "lifetime_ps": 670, "percent_of_heat": 3.2}], "heat_capacity_weighted_anharmonic_linewidth_percent_of_frequency": 0.47, "cubic_forces_at_classical_thermal_displacements_percent_of_harmonic": 17, "four_phonon_percent_of_heat_carrying_phonons_scattering": 19, "tunnelling_percent_of_conductivity": null}, "ground_state": {"method": "r²SCAN+rVV10", "program": "dft", "energy_above_hull_meV_per_atom": 1, "magnetic_order": "none"}, "notes_on_the_results": {"notes": ["The conductivity would be 26% higher without four-phonon scattering, and unchanged in the relaxation-time approximation.", "Our own correction for the longest sound waves, which phono3py's mesh samples poorly, gives 16% of the conductivity.", "A separate calculation of its harmonic spectrum, by frozen waves, found no imaginary mode at its own wavevectors."]}, "run_times": {"this_property": ["Drawing of randomly displaced supercells: 1 s on 4 vCPUs (Intel Xeon).", "r²SCAN+rVV10 single point, 58 runs: from 10 s (48 atoms, 4 k-points) to 54 s (80 atoms, 9 k-points) on 16 vCPUs (AMD EPYC), summing to 22 min.", "r²SCAN DFPT permittivity and Born charges with their ground state (16 atoms, 5×5×5 k-mesh, 5×5×5 k-mesh for the density and further k-points of its own for the field's response): 93 s on 16 vCPUs (AMD EPYC).", "phono3py and FourPhonon, phonon Boltzmann transport with three-phonon scattering and randomly sampled four-phonon processes, after a fit of force constants to given forces (16 atoms, 343 three-phonon q-points): 59 s on 16 vCPUs (AMD EPYC).", "Together these used 6.6 vCPU-hours."]}}